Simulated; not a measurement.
{"formula": "Ba2Pt3AuSn4", "space_group": "P-4m2", "property": "electric field gradients and quadrupole couplings", "method": {"name": "r²SCAN", "program": "dft", "known_error": "These runs use's own PAW data, which differ from the ground state's."}, "notes": ["The gradients are for atoms at rest. Vzz is the tensor's principal value of largest size. A coupling is the size of eQVzz/h, for the isotope's tabulated quadrupole moment Q (Stone, IAEA, INDC(NDS)-0833, 2021). A site's number counts its element's sites in the structure's order.", "Spin–orbit coupling is left out, which can move the gradients at and beside Pt, Au and Sn. In our tests it moved some heavy elements' by next to nothing, and Bi's in Bi₂Se₃ by over half."], "caution": "Some of these results are doubtful; see the notes after them.", "structure": {"cell": {"a": 4.822, "c": 10.621}, "sites": [["Ba", "2g", 0, 0.5, 0.2467], ["Pt", "1a", 0, 0, 0], ["Pt", "2g", 0, 0.5, 0.6205], ["Au", "1b", 0.5, 0.5, 0], ["Sn", "1c", 0.5, 0.5, 0.5], ["Sn", "1d", 0, 0, 0.5], ["Sn", "2g", 0, 0.5, 0.8748]], "relaxed_in": "r²SCAN", "starting_structure": "a calculated one from the Alexandria database"}, "values": {"sites": {"Ba": {"Vzz_1e21_V_per_m2": 1.97, "asymmetry": 0.42, "isotope": "137Ba", "quadrupole_coupling_size_MHz": 11.3, "highest_NQR_line_MHz": 5.79}, "Pt1": {"Vzz_1e21_V_per_m2": 9.16, "asymmetry": 0.0}, "Pt2": {"Vzz_1e21_V_per_m2": -1.51, "asymmetry": 0.4}, "Au": {"Vzz_1e21_V_per_m2": 5.6, "asymmetry": 0.0, "Vzz_axis": "along c", "isotope": "197Au", "quadrupole_coupling_size_MHz": 74.1, "highest_NQR_line_MHz": 37.0}, "Sn1": {"Vzz_1e21_V_per_m2": -9.16, "asymmetry": 0.0}, "Sn2": {"Vzz_1e21_V_per_m2": -9.62, "asymmetry": 0.0}, "Sn3": {"Vzz_1e21_V_per_m2": 2.16, "asymmetry": 0.8}}}, "ground_state": {"method": "r²SCAN", "program": "dft", "energy_above_hull_meV_per_atom": 15, "magnetic_order": "none"}, "notes_on_the_results": {"notes": ["By Löwdin's projections in the DFT code, Au's d orbitals hold 9.64 electrons, and dxy + dx²−y² − (dxz + dyz)/2 − dz² is −0.01, with z along the axis of Vzz. These counts move charge from anions to cations, so they compare only between sites with like neighbours, and to about 0.03 electron. A positive imbalance makes Vzz more positive, but uneven p orbitals, which aren't counted, often outweigh it.", "The gradient at Pt1 and Pt2 is what is left of large parts that cancel.", "The gradient at Au is less sure than the known error says. Those of linear gold(I) were 11 to 38% too small, and those of square-planar gold(III) up to 1.9 mm/s off, most of all where the measured one is near zero.", "At Ba, Pt1, Pt2, Sn1, Sn2 and Sn3, a coarser mesh of k-points may change the gradient by up to a quarter, or by 0.04 × 10²¹ V/m² where it is small.", "We haven't compared a gradient at Pt1 and Pt2 with measurement, so the known error doesn't cover it.", "Where the asymmetry is near 1, Vzz's sign and axis say little."]}, "run_times": {"this_property": ["r²SCAN single point with electric field gradients (10 atoms, 1,620 k-points): 5.5 min on 4 vCPUs (Intel Xeon).", "r²SCAN single point with electric field gradients on a coarser k-mesh as a check (10 atoms, 768 k-points): 34 s on 4 vCPUs (Intel Xeon).", "r²SCAN single point (10 atoms, 384 k-points): 53 s on 4 vCPUs (AMD EPYC).", "Together these used 28 vCPU-minutes."]}}